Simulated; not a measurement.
{"material": "amorphous Sc₀.₇Sn₀.₃O₁.₆₅ on Si", "family": "amorphous insulators on silicon, germanium and other cubic channels", "design": {"channel": "Si", "host": "Sc", "guest": "Sn", "share": 0.3, "nitrogen": 0}, "what": "one cell of amorphous Sc₀.₇Sn₀.₃O₁.₆₅", "formula": "Sc28Sn12O66", "method": "Quenched from the melt with the learned potential PET-MAD, which also gave the vibrations, and relaxed with its cell in r²SCAN (our DFT code). The gap with vibrations is from one snapshot, so its difference from the gap at rest is noisy. A gap is at Γ. It passes over one filled level for every 20 anions, and up to as many empty ones that are spread over fewer than ten atoms. Our DFT code is version 0.2.0, and VASP is version 6.6.1, in our patched build r10. PET-MAD gives forces in two ways, as the gradient of its energy and by a quicker direct prediction, which needn't agree with it. This cell was quenched with the gradient, and the glasses in the method's own check against measurements with the direct forces. The optical permittivity is from r²SCAN in VASP.", "check_against_measurements": {"summary": "This method failed its check, against internal photoemission from one group on 12 channels and photoemission from seven groups on silicon. Between channels, a change in the insulator's conduction edge over the channel's valence edge was 0.68 eV off (root mean square), where 0.5 was allowed and predicting no change gives 0.70. A change of insulator was 0.69 eV off for electrons, against 0.64, and 0.87 for holes, against 0.92. Without silica, both were about twice as far off as predicting no change. Against internal photoemission, the conduction edges of insulators other than silica lay 0.5 eV too low on silicon, on average, and 0.5 eV too high on germanium. Barriers for holes were 0.7 eV too high on average, and Al₂O₃'s and HfO₂'s on silicon 0.9 to 2.3 eV too high. Nine of the alloy channels weren't compared, SiGe among them. The channel's gap, which the barrier for electrons subtracts, is unchecked, as are the density, the permittivity and the bonds.", "properties": {}}, "caveats": ["By our own rule, a cell is partly crystallised if its cations' strongest Bragg peak is over half a perfect crystal's. Glassy ones have 0.15 to 0.4 of it, and some lie between.", "The hybrid's gaps of these glasses can miss those of real films by about 2 eV either way. Silica's is 9.9 eV against a measured 8.9 (Afanas'ev and Stesmans, 2000)."], "quench_ps": 14.4, "partly_crystallised": false, "density_g_cm3": 4.686, "optical_permittivity_zz": 4.079, "gap_ev": {"r2scan": 3.417, "hse06": 4.459, "dielectric_dependent_pbe0": 5.16, "dielectric_dependent_pbe0_with_vibrations": 4.828}, "cations": {"Sc": {"anions_around": 6.107, "median_bond_angstrom": 2.122}, "Sn": {"anions_around": 5.75, "median_bond_angstrom": 2.067}}, "largest_force_left_ev_angstrom": 0.027, "structure_from_learned_potential": {"lattice_angstrom": [[11.067, 0.0, 0.0], [0.0, 11.067, 0.0], [0.0, 0.0, 11.067]], "sites_fractional": [["O", 0.3433, 0.8761, 0.8298], ["O", 0.3689, 0.2979, 0.1841], ["O", 0.6192, 0.9509, 0.0657], ["O", 0.5286, 0.4638, 0.6991], ["O", 0.4049, 0.8412, 0.3214], ["O", 0.8979, 0.7361, 0.4256], ["Sc", 0.8889, 0.64, 0.2687], ["Sc", 0.5701, 0.3533, 0.5565], ["Sc", 0.4205, 0.6271, 0.0707], ["Sc", 0.5243, 0.3392, 0.0842], ["Sc", 0.341, 0.6729, 0.5543], ["Sc", 0.3574, 0.4484, 0.3072], ["Sc", 0.6912, 0.0685, 0.7119], ["O", 0.6346, 0.7719, 0.4252], ["O", 0.3018, 0.0726, 0.9752], ["O", 0.9207, 0.0212, 0.3608], ["Sc", 0.2323, 0.9146, 0.6829], ["O", 0.7051, 0.5108, 0.8442], ["O", 0.7963, 0.0918, 0.563], ["Sc", 0.988, 0.0603, 0.5488], ["O", 0.8681, 0.0748, 0.0971], ["O", 0.2402, 0.2637, 0.7846], ["Sn", 0.7752, 0.1311, 0.3805], ["Sc", 0.1218, 0.6108, 0.7767], ["O", 0.0314, 0.3848, 0.6361], ["O", 0.9739, 0.4756, 0.372], ["O", 0.8112, 0.6318, 0.0656], ["O", 0.6702, 0.2484, 0.6852], ["O", 0.1836, 0.7429, 0.6612], ["Sn", 0.7621, 0.7949, 0.5495], ["Sn", 0.7136, 0.7958, 0.0477], ["Sc", 0.8593, 0.2732, 0.6379], ["O", 0.3539, 0.8623, 0.5393], ["Sc", 0.2636, 0.1645, 0.1297], ["O", 0.9892, 0.1517, 0.7101], ["O", 0.9509, 0.4137, 0.0864], ["O", 0.7308, 0.6668, 0.67], ["O", 0.8439, 0.2598, 0.2583], ["Sc", 0.5763, 0.636, 0.3116], ["O", 0.8337, 0.8218, 0.1972], ["O", 0.1673, 0.4593, 0.8601], ["O", 0.8808, 0.3639, 0.8095], ["Sn", 0.045, 0.7715, 0.5331], ["Sc", 0.1065, 0.5005, 0.5143], ["O", 0.607, 0.7658, 0.8923], ["Sn", 0.3197, 0.2043, 0.5415], ["O", 0.5614, 0.7338, 0.1474], ["Sc", 0.5179, 0.9129, 0.4623], ["O", 0.6241, 0.0317, 0.3507], ["O", 0.1689, 0.6736, 0.4275], ["Sc", 0.2665, 0.9632, 0.3927], ["O", 0.0671, 0.9516, 0.0519], ["O", 0.4584, 0.2983, 0.9086], ["Sn", 0.9739, 0.7104, 0.9964], ["O", 0.6581, 0.2729, 0.4083], ["O", 0.2583, 0.5244, 0.6424], ["O", 0.9105, 0.8816, 0.6118], ["O", 0.1242, 0.9368, 0.5255], ["O", 0.2932, 0.5806, 0.1904], ["O", 0.8671, 0.8488, 0.9483], ["Sc", 0.4981, 0.1732, 0.3145], ["O", 0.4385, 0.5557, 0.905], ["O", 0.1397, 0.7275, 0.9249], ["O", 0.6971, 0.3167, 0.9924], ["O", 0.1673, 0.1554, 0.4595], ["O", 0.4139, 0.0739, 0.4512], ["Sc", 0.9604, 0.0264, 0.8958], ["Sc", 0.6955, 0.1089, 0.0264], ["Sc", 0.8088, 0.4025, 0.3876], ["Sn", 0.9501, 0.2403, 0.109], ["O", 0.5804, 0.1842, 0.1504], ["O", 0.1099, 0.9562, 0.8183], ["Sc", 0.3407, 0.4274, 0.78], ["Sn", 0.217, 0.8957, 0.9581], ["O", 0.3147, 0.0723, 0.6718], ["Sc", 0.5094, 0.8728, 0.7773], ["O", 0.5353, 0.057, 0.8171], ["Sc", 0.4587, 0.9064, 0.1642], ["O", 0.7718, 0.428, 0.568], ["O", 0.7356, 0.5508, 0.3145], ["O", 0.2047, 0.3976, 0.4009], ["Sc", 0.0687, 0.2869, 0.3638], ["Sn", 0.3777, 0.1493, 0.824], ["O", 0.4297, 0.3112, 0.4292], ["Sc", 0.6226, 0.3459, 0.8264], ["O", 0.5125, 0.4961, 0.1784], ["O", 0.9261, 0.2413, 0.4688], ["O", 0.3553, 0.0523, 0.2284], ["O", 0.0334, 0.1971, 0.951], ["O", 0.0994, 0.2005, 0.2049], ["O", 0.1333, 0.8947, 0.2829], ["O", 0.4419, 0.574, 0.4204], ["Sn", 0.0658, 0.3089, 0.8048], ["O", 0.9469, 0.5888, 0.863], ["O", 0.4291, 0.2764, 0.6641], ["O", 0.7829, 0.0758, 0.863], ["Sc", 0.8539, 0.5331, 0.7028], ["Sc", 0.2019, 0.7234, 0.2439], ["Sc", 0.8308, 0.4641, 0.9697], ["O", 0.9968, 0.6174, 0.6237], ["O", 0.4691, 0.7166, 0.6803], ["O", 0.3218, 0.809, 0.0862], ["Sn", 0.5765, 0.6184, 0.7822], ["O", 0.0399, 0.6897, 0.1659], ["O", 0.6279, 0.9133, 0.6269], ["Sn", 0.9704, 0.9408, 0.207]]}, "structure_after_r2scan": {"lattice_angstrom": [[10.737, 0.045, -0.029], [0.045, 11.318, 0.246], [-0.029, 0.246, 10.91]], "sites_fractional": [["O", 0.3378, 0.8666, 0.8266], ["O", 0.3611, 0.3143, 0.1689], ["O", 0.602, 0.9598, 0.0601], ["O", 0.5422, 0.4407, 0.7231], ["O", 0.3756, 0.8687, 0.3282], ["O", 0.8957, 0.7339, 0.4286], ["Sc", 0.8959, 0.6384, 0.2735], ["Sc", 0.5605, 0.3496, 0.5667], ["Sc", 0.4249, 0.6365, 0.0694], ["Sc", 0.5128, 0.3602, 0.0775], ["Sc", 0.3467, 0.6767, 0.5577], ["Sc", 0.3578, 0.457, 0.3008], ["Sc", 0.6868, 0.0585, 0.7044], ["O", 0.6206, 0.776, 0.4275], ["O", 0.3164, 0.0451, 0.9842], ["O", 0.91, 0.0295, 0.3566], ["Sc", 0.2315, 0.9225, 0.6785], ["O", 0.7246, 0.4929, 0.8621], ["O", 0.7982, 0.095, 0.5531], ["Sc", 0.9923, 0.0636, 0.5337], ["O", 0.8574, 0.0753, 0.0954], ["O", 0.2771, 0.2642, 0.8906], ["Sn", 0.7629, 0.1409, 0.37], ["Sc", 0.1263, 0.6117, 0.7816], ["O", 0.158, 0.3289, 0.6227], ["O", 0.9708, 0.4861, 0.3709], ["O", 0.816, 0.6381, 0.0737], ["O", 0.6635, 0.2359, 0.6776], ["O", 0.1798, 0.749, 0.6628], ["Sn", 0.7582, 0.7903, 0.5496], ["Sn", 0.6978, 0.8012, 0.0508], ["Sc", 0.8513, 0.2624, 0.6289], ["O", 0.3886, 0.861, 0.5871], ["Sc", 0.2515, 0.1896, 0.0864], ["O", 0.9899, 0.1467, 0.7042], ["O", 0.9877, 0.4081, 0.0986], ["O", 0.7263, 0.6632, 0.6793], ["O", 0.8531, 0.2672, 0.2602], ["Sc", 0.5747, 0.6411, 0.3183], ["O", 0.8198, 0.8266, 0.1963], ["O", 0.1586, 0.446, 0.8391], ["O", 0.9089, 0.3618, 0.7752], ["Sn", 0.0467, 0.7687, 0.533], ["Sc", 0.1257, 0.494, 0.5103], ["O", 0.5811, 0.7374, 0.9131], ["Sn", 0.2885, 0.2168, 0.5463], ["O", 0.55, 0.7469, 0.1605], ["Sc", 0.5054, 0.9247, 0.4573], ["O", 0.6093, 0.0448, 0.3477], ["O", 0.1736, 0.674, 0.4308], ["Sc", 0.2396, 0.0071, 0.3605], ["O", 0.0411, 0.9219, 0.0384], ["O", 0.5365, 0.2367, 0.9247], ["Sn", 0.9716, 0.7341, 0.9957], ["O", 0.6547, 0.2804, 0.4148], ["O", 0.269, 0.534, 0.6428], ["O", 0.9115, 0.8735, 0.6105], ["O", 0.129, 0.9358, 0.5136], ["O", 0.297, 0.5965, 0.1927], ["O", 0.8389, 0.8508, 0.9318], ["Sc", 0.4787, 0.186, 0.3132], ["O", 0.447, 0.5108, 0.932], ["O", 0.1442, 0.7238, 0.927], ["O", 0.7721, 0.3058, 0.0031], ["O", 0.1501, 0.1566, 0.4357], ["O", 0.3906, 0.0817, 0.4606], ["Sc", 0.9486, 0.0272, 0.8874], ["Sc", 0.6728, 0.1215, 0.0302], ["Sc", 0.8037, 0.4076, 0.3919], ["Sn", 0.9337, 0.2416, 0.0915], ["O", 0.5927, 0.2163, 0.1645], ["O", 0.0975, 0.9495, 0.8136], ["Sc", 0.3445, 0.4202, 0.7778], ["Sn", 0.2119, 0.8918, 0.9537], ["O", 0.2644, 0.0985, 0.6938], ["Sc", 0.4973, 0.8466, 0.75], ["O", 0.5218, 0.0281, 0.7815], ["Sc", 0.4373, 0.9276, 0.1556], ["O", 0.768, 0.428, 0.5737], ["O", 0.7345, 0.5572, 0.3183], ["O", 0.1972, 0.4024, 0.3764], ["Sc", 0.0554, 0.3003, 0.3313], ["Sn", 0.3921, 0.14, 0.8271], ["O", 0.4161, 0.3137, 0.436], ["Sc", 0.6811, 0.3185, 0.8356], ["O", 0.5166, 0.5043, 0.1811], ["O", 0.9355, 0.263, 0.4717], ["O", 0.348, 0.0816, 0.2162], ["O", 0.0388, 0.184, 0.9457], ["O", 0.0953, 0.1892, 0.1876], ["O", 0.1193, 0.904, 0.2714], ["O", 0.4374, 0.5741, 0.4251], ["Sn", 0.0884, 0.2849, 0.7946], ["O", 0.95, 0.6009, 0.8674], ["O", 0.4115, 0.2735, 0.6772], ["O", 0.7705, 0.1019, 0.8588], ["Sc", 0.8524, 0.5316, 0.7045], ["Sc", 0.2072, 0.7392, 0.2474], ["Sc", 0.8635, 0.4849, 0.9908], ["O", 0.008, 0.5924, 0.6231], ["O", 0.4621, 0.6777, 0.7023], ["O", 0.3141, 0.8123, 0.0915], ["Sn", 0.5819, 0.5922, 0.8059], ["O", 0.0423, 0.6967, 0.1677], ["O", 0.6364, 0.9065, 0.6208], ["Sn", 0.9522, 0.9476, 0.2026]]}, "run_times": ["r²SCAN and HSE06 on the channel's crystal in our DFT code (8 atoms): 26 s on 16 vCPUs (Intel Xeon).", "melt and quench of the insulator on the channel with PET-MAD, 10 runs (218 atoms): 755 to 2,742 s each on 16 vCPUs (AMD EPYC, Intel Xeon).", "r²SCAN relaxation of the stack in our DFT code, 10 runs (218 atoms): 132 to 396 s each on 16 vCPUs (AMD EPYC, Intel Xeon).", "melt, quench and vibrations of the glass with PET-MAD, on its energy's gradient, 6 runs (106 atoms): 4,299 to 4,426 s each on 4 vCPUs (AMD EPYC).", "r²SCAN relaxation of the glass in our DFT code, 6 runs (106 atoms): 90 to 235 s each on 16 vCPUs (AMD EPYC).", "levels of the glass in our DFT code, once with HSE06 and twice with dielectric-dependent PBE0, 6 runs (106 atoms): 251 to 629 s each on 16 vCPUs (AMD EPYC, Intel Xeon)."]}